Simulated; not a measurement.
{"formula": "ZnCoGe2O6", "space_group": "P2_1/c", "property": "magnetic ground state among collinear orders", "method": {"name": "r²SCAN+U (U = 2.3 eV on Co)", "program": "dft", "known_error": "On oxides and halides with a U in our tests, it told rightly whether a magnet has a net moment or is an antiferromagnet in 158 of 184, missed measured ordered moments by 0.3 μB on average, and gave an order to 10 of 11 that really have none. Its competing phases and elements may have used any of our builds. Put on one zero, their energies agreed within 0.13 meV per atom in nine of ten, but about one magnetic run in fifty ended in another state."}, "notes": ["The moments are spins alone, and a site's is that within a sphere whose radius is about 0.4 of its atom's shortest bond.", "A label such as O2 counts that element's sites, in the structure's order.", "In our tests on oxides, the gap in r²SCAN with a U missed measured ones by 0.5 eV on average, and was about as often too wide as too narrow."], "caution": "Some of these results are doubtful; see the notes after them.", "values": {"magnetic_order": "antiferromagnetic", "kind_of_order_is_decided_in_this_method": true, "net_moment_μB_per_formula_unit": 0.0, "site_moments_μB": {"Co": [2.62, -2.62], "O2": [0.05, -0.05], "O4": [0.05, -0.05]}, "list_of_orders": [{"order": "the ground state's order (spins opposed in none of the Co–Co pairs at 3.21 Å, all at 5.58 Å and all at 5.62 Å)", "energy_meV_per_magnetic_atom": -1.5}, {"order": "spins opposed in none of the Co–Co pairs at 3.21 Å, all at 5.58 Å and none at 5.62 Å", "energy_meV_per_magnetic_atom": -0.9}, {"order": "spins opposed in none of the Co–Co pairs at 3.21 Å, none at 5.58 Å and all at 5.62 Å", "energy_meV_per_magnetic_atom": -0.6}, {"order": "spins opposed in half of the Co–Co pairs at 3.21 Å, all at 5.58 Å and all at 5.62 Å", "energy_meV_per_magnetic_atom": -0.6}, {"order": "parallel spins", "energy_meV_per_magnetic_atom": 0}, {"order": "spins opposed in all of the Co–Co pairs at 3.21 Å, none at 5.58 Å and all at 5.62 Å", "energy_meV_per_magnetic_atom": 0.3}]}, "structure": {"cell": {"a": 9.644, "b": 9.111, "c": 5.408, "beta": 102.67}, "sites": [["Zn", "4e", 0.2441, 0.0005, 0.4567], ["Co", "4e", 0.2468, 0.1549, 0.9632], ["Ge", "4e", 0.059, 0.6634, 0.3231], ["Ge", "4e", 0.4535, 0.6584, 0.7525], ["O", "4e", 0.1123, 0.6826, 0.6599], ["O", "4e", 0.1274, 0.1643, 0.246], ["O", "4e", 0.141, 0.5108, 0.2314], ["O", "4e", 0.3618, 0.1656, 0.6828], ["O", "4e", 0.3745, 0.0126, 0.2136], ["O", "4e", 0.3802, 0.7169, 0.0101]], "relaxed_in": "r²SCAN+U (U = 2.3 eV on Co)", "starting_structure": "a calculated one from the Materials Project"}, "ground_state": {"method": "r²SCAN+U", "program": "dft", "energy_above_hull_meV_per_atom": 42}, "notes_on_the_results": {"notes": ["By their coarse meshes of k-points, the list's energies can be several meV off.", "Spins are parallel out to 5.41 Å, and opposed in all of the Co–Co pairs at 5.58 Å and in all at 5.62 Å. The spins form alternating (100) layers, 4.8 Å apart.", "This is the lowest state found from 14 collinear starts. The list's distances and energies, per Co, are from rougher runs with fewer k-points, on the structure relaxed from parallel spins. With the full k-points, and relaxed only where that promised a gain, this state lies 1.5 meV per Co below parallel spins. Relaxing this order promised next to no gain, so its structure is the one to which the parallel start relaxed. The list leaves out further states, from −0.2 up.", "The electrons with a U may settle in several states, and this is the lowest that a search found in this cell."]}}